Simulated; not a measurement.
{"formula": "Sr10Si10O", "space_group": "Immm", "property": "electron–phonon coupling and superconductivity", "method": {"name": "Harmonic phonons and their coupling to the electrons by linear response in r²SCAN, without spin–orbit coupling, and then the isotropic Eliashberg equations, with an assumed μ* of 0.13, the conventional value (arXiv:cond-mat/9604124), which we take at the phonons' root mean square energy", "program": "dft", "known_error": "In our tests on 39 superconductors it gave 0.3 to 5.5 times the measured transition temperature, and typically 1.3 times, on 20 its λ was typically 1.5 times the value inferred from experiment, and a few metals that hardly superconduct, or don't, got transitions of up to 12 K."}, "notes": ["The mesh of phonons stands for a supercell 15 Å wide. The electrons' smearing of 0.4 eV, with which the phonons were calculated, can hide a weak charge-density wave. For the sums over the Fermi surface, the phonons and their coupling were interpolated onto a much denser mesh.", "Our own script gets the gap at 0 K, which is Δ and not 2Δ, from the isotropic transition by Mitrović's fit, the coherence length from that gap, and the penetration depth from λ and the plasma energy, as means over directions for a crystal without defects."], "caution": "Some of these results are doubtful; see the notes after them.", "values": {"electron_phonon_coupling_lambda": 1.3, "lambda_by_the_element_that_moves": {"Sr": 0.58, "Si": 0.71, "O": 0.01}, "three_lowest_branches_share_of_lambda_percent": 62, "most_strongly_coupled_share_of_the_zone_that_gives_half_of_lambda_percent": 33, "superconducting_temperature_K": 8.7, "superconducting_temperature_at_other_mu_star_K": {"0.10": 10, "0.16": 7.5}, "superconducting_temperature_anisotropic_K": 9.4, "superconducting_temperature_by_mcmillans_formula_K": 8.6, "superconducting_temperature_by_allen_and_dynes_formula_K": 9.4, "superconducting_gap_meV": 1.6, "gap_spread_percent": 83, "london_penetration_depth_nm": 180, "coherence_length_nm": 19, "sommerfeld_coefficient_with_phonon_enhancement_mJ_per_K2_per_mol_of_formula_units": 31, "states_of_both_spins_at_fermi_level_per_eV_per_atom": 0.28, "plasma_energy_eV": 1.6, "root_mean_square_fermi_speed_1e6_m_per_s": 0.32, "coupling_weighted_logarithmic_mean_phonon_energy_meV": 8.4, "coupling_weighted_root_mean_square_phonon_energy_meV": 12, "lambda_times_mean_square_phonon_energy_meV2": 190, "phonon_energy_below_which_half_of_lambda_lies_meV": 7.0, "highest_phonon_energy_meV": 57}, "structure": {"cell": {"a": 4.837, "b": 12.883, "c": 17.867}, "sites": [["Sr", "2a", 0, 0, 0], ["Sr", "2c", 0.5, 0.5, 0], ["Sr", "4g", 0, 0.3022, 0], ["Sr", "4j", 0.5, 0, 0.3472], ["Sr", "8l", 0, 0.1641, 0.1895], ["Si", "4j", 0.5, 0, 0.1411], ["Si", "8l", 0, 0.1831, 0.3691], ["Si", "8l", 0, 0.3442, 0.4327], ["O", "2d", 0.5, 0, 0.5]], "relaxed_in": "r²SCAN", "starting_structure": "a guess, made by putting other elements into another crystal's structure, and relaxing or resizing it with learned potentials"}, "ground_state": {"method": "r²SCAN", "program": "dft", "energy_above_hull_meV_per_atom": 3, "magnetic_order": "none"}, "notes_on_the_results": {"notes": ["The anisotropic transition temperature is from equations that let the gap vary over the Fermi surface, and follow the density of states away from the Fermi level. At a quarter of that temperature, the middle 90% of the states at the Fermi level have gaps of 0.92 to 2.20 meV, a spread of 83% of their mean.", "With an eighth of the points on the mesh for the Fermi surface, λ comes out 7% lower, and the transition 0.7 K lower. That is usually mostly the coarser mesh's own error, and no error bar. The full mesh's density of states is within 3% of the converged one. There were 2 runs, in which the phonons' mesh, the k-points and the Fermi surface's mesh stood for supercells of the following widths. At 13, 39 and 103 Å, the softest phonons depended much on their interpolation, and λ was 1.31. The run at 15, 29 and 116 Å gave this result. The phonons were calculated directly at none of the wavevectors that would double the primitive cell, so an instability there could be missed. Correcting the interpolated phonons on a finer mesh of k-points moves λ by an estimated 23%, so it is rougher than usual.", "Its λ is over 1.3, and one so large is often overstated. In our test, three compounds with one got about two to four times the λ that measurements give."]}, "run_times": {"this_property": ["r²SCAN single point (21 atoms, 24 k-points): 13 s on 4 vCPUs (Intel Xeon).", "r²SCAN single point (21 atoms, 160 k-points): 20 s on 16 vCPUs (Intel Xeon).", "r²SCAN relaxation (21 atoms, 81 k-points, 2 steps): 8 s on 16 vCPUs (AMD EPYC).", "r²SCAN DFPT electron–phonon coupling with its ground state, Boltzmann resistivity and Eliashberg equations, 2 runs (21 atoms): 3.0 h (72 k-points, 9-point q-mesh, 4,608-point fine k- and q-mesh) and 5.1 h (81 k-points, 3-point q-mesh, 1,536-point fine k- and q-mesh) on 60 vCPUs (Intel Xeon).", "Together these used 490 vCPU-hours."]}}